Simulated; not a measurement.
{"formula": "Rb(O2)3", "space_group": "C2/c", "property": "electric field gradients and quadrupole couplings", "method": {"name": "r²SCAN", "program": "dft", "known_error": "In our tests on 74 crystals, none a known magnet or with a U, 83 quadrupole couplings lay typically 10% from the measured ones, but small ones can be far off, and in four salts with nearly degenerate d orbitals Fe's Mössbauer splittings were mostly 1.6 to 3 times too large."}, "notes": ["The gradients are for atoms at rest. Vzz is the tensor's principal value of largest size. A coupling is the size of eQVzz/h, for the isotope's tabulated quadrupole moment Q (Stone, IAEA, INDC(NDS)-0833, 2021). A site's number counts its element's sites in the structure's order.", "The gradients are those of the magnetic state, whose order, uneven filling of the orbitals or slight distortion can give a site a gradient or an asymmetry that the structure's symmetry forbids. Where it makes a site's atoms differ, the largest is given. An NQR line leaves out the hyperfine field of that order, which would split it.", "The remaining notes are on the crystal's structure and ground state.", "Where the moments lie on non-metals, the gap in r²SCAN can be far narrower than a hybrid functional's.", "r²SCAN can choose the wrong magnetic order, or give one to a crystal that really has none."], "caution": "Some of these results are doubtful; see the notes after them.", "structure": {"cell": {"a": 8.315, "b": 5.615, "c": 9.908, "beta": 67.71}, "sites": [["Rb", "4e", 0, 0.0824, 0.25], ["O", "8f", 0.1161, 0.2945, 0.9293], ["O", "8f", 0.2374, 0.1823, 0.4551], ["O", "8f", 0.4079, -0.0587, 0.6548]], "relaxed_in": "r²SCAN", "starting_structure": "a calculated one, made by putting other elements into a structure from the Materials Project or the Crystallography Open Database and relaxing it with the learned potential PET-OMat"}, "values": {"sites": {"Rb": {"Vzz_1e21_V_per_m2": 0.61, "asymmetry": 0.84, "Vzz_axis": "at 66° to its shortest bond (to O)", "isotope": "87Rb", "quadrupole_coupling_size_MHz": 1.96, "highest_NQR_line_MHz": 1.09}, "O1": {"Vzz_1e21_V_per_m2": 17.4, "asymmetry": 0.39, "isotope": "17O", "quadrupole_coupling_size_MHz": 10.7, "highest_NQR_line_MHz": 3.13}, "O2": {"Vzz_1e21_V_per_m2": 17.5, "asymmetry": 0.64, "isotope": "17O", "quadrupole_coupling_size_MHz": 10.8, "highest_NQR_line_MHz": 3.04}, "O3": {"Vzz_1e21_V_per_m2": 17.0, "asymmetry": 0.42, "isotope": "17O", "quadrupole_coupling_size_MHz": 10.5, "highest_NQR_line_MHz": 3.05}}}, "ground_state": {"method": "r²SCAN", "program": "dft", "energy_above_hull_meV_per_atom": 0, "magnetic_order": "antiferromagnetic"}, "notes_on_the_results": {"notes": ["Where the asymmetry is near 1, Vzz's sign and axis say little.", "The remaining notes are on the crystal's structure and ground state.", "The crystal's relaxation moved far from the starting structure."]}, "run_times": {"this_property": ["r²SCAN single point with electric field gradients (28 atoms, 100 k-points, spin-polarised): 44 s on 16 vCPUs (Intel Xeon)."]}}